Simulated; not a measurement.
{"material": "IrO₂ on InAlAs₂(001)", "family": "semiconductors under one contact", "design": {"semiconductor": "InAlAs2", "face": "(001)", "contact": "IrO2"}, "name": "IrO₂ on InAlAs₂(001)", "semiconductor": "InAlAs2", "semiconductor_face": "(001)", "contact": "IrO2", "contact_structure": "rutile type", "contact_space_group": "P4_2/mnm", "spin": "none, so any magnetic order is left out", "terminating_element": null, "segregated_element": null, "method": "Periodic cells of alternating semiconductor and contact, each with two interfaces and its own orientation of the contact, which takes the strain. The learned potential PET-MAD chose each cell's endings and arrangement. Our DFT code then relaxed all but the semiconductor's middle in r²SCAN (PAW, 480 eV). A barrier joins r²SCAN's Fermi level to the bulk's HSE06 band edges through the electrostatic potential in that middle, with spin–orbit coupling in the valence edge. It and the interface energy are means of the cell's two interfaces. The interface energy is against the bulk semiconductor and the strained contact, whose strain energy is the learned potential's, at the chemical potentials given, which are in the middle of any range that is left free, and against the pure element for any added atoms. That with no reservoir has each cell at the potentials that favour it least, of those that the two crystals allow with the difference between the two mixed elements held as given. A relaxation has settled once its forces are under 0.12 eV/Å and the next step promises under 0.03 eV, or once they are under 0.35 eV/Å and two steps have gained under 0.03 eV.", "check_against_measurements": {"summary": "The calculated electron barriers were compared with 84 published values, for cleanly laid metals and a few silicides on 16 semiconductors, and their difference between two semiconductors under one contact was 0.42 eV off (root mean square), or 0.38 eV without two partly finished cases. Diamond, SiC, GaN and ZnO were then set aside, as their barriers had been 0.6 to 1.2 eV off in separate checks of changing the contact, and on the other eleven it was 0.30 eV off, against 0.58 eV for predicting none, with barriers that were 0.16 eV too low on average, and nearly 0.4 eV on ZnS, ZnTe and CdTe. The difference between two contacts on one III–V crystal was worse than predicting none, and so was that between two nitrides or other such compounds on Si or Ge. On Ge, counting a later comparison, six of the seven contacts that were calculated under 0.35 eV measure 0.49 to 0.60. The ordered alloys, InAs, GaSb, AlSb, AlP, BP, BAs, BeTe, CdSe, the polar faces of CdS, compound contacts on any of these but Si and Ge, hole barriers, interface energies and the effect of changing the face are unchecked.", "properties": {"electron barrier": {"bar": "missed, with an error in a change of 0.42 eV, against a bar of 0.40 and 1.50 for predicting no change, once two partly finished cases are counted", "least_change_taken_as_resolved": "0.45 eV"}}, "failed": {"a barrier's change between two contacts on one III–V crystal": "an error in a change of 0.22 eV, against a bar of 0.40 and 0.17 for predicting no change", "a barrier's change between two nitrides or other such compounds on Si or Ge": "an error in a change of 0.36 eV, against a bar of 0.40 and 0.26 for predicting no change"}}, "notes": ["arsenic's chemical potential is against its layers as r²SCAN relaxed them, which lie much further apart than in grey arsenic", "every interface is clean and at 0 K; the search lets the outer 3 to 4 Å of each crystal mix, which for a reactive metal can take up most or all of the contact, as that may be only 11 Å thick", "the search is short and can miss the lowest arrangement, and the barriers have no image lowering or band bending", "the k-mesh is shifted to leave out the zone's centre, so states at a band's very edge aren't sampled; a negative barrier means that the Fermi level lies in the band, and its size is rough", "VASP supplied the band edges' small steps from the k-mesh to the true extrema, and the spin–orbit shift", "the two mixed elements' chemical potentials differ as the energies of formation of InAs and AlAs do, or as nearly as the contact allows", "InAlAs₂ is an ordered crystal, which stands for the alloy with equal parts"], "caution": "Some of these results are doubtful; see the notes after them.", "electron_barrier_eV": 0.97, "hole_barrier_eV": 0.39, "hse06_band_gap_eV": 1.36, "interface_energy_J_per_m2": -3.75, "interface_energy_with_no_reservoir_J_per_m2": -2.62, "values_are": "means over the cells", "cells_without_a_result": 0, "barrier_standard_error_eV": 0.76, "barrier_standard_error_is": "from the difference between a cell's two interfaces", "chemical_potentials_against_the_elements_eV": {"In": -0.37, "Al": -0.85, "As": -0.37, "Ir": -1.42, "O": -0.71}, "cells": [{"contact_face": "(100)", "contact_strains_percent": [3.5, -2.0], "area_angstrom2": 86.3, "formula": "Al28As40In20Ir36O85", "electron_barrier_eV": 0.97, "hole_barrier_eV": 0.39, "interface_energy_J_per_m2": -3.75, "rough_electron_barriers_at_the_semiconductors_upper_and_lower_faces_from_the_field_in_its_middle_eV": [1.72, 0.21], "k_mesh": [4, 4, 1], "largest_force_eV_per_angstrom": 0.11, "relaxation_settled": true, "thickest_mixed_layer_angstrom": 2.7, "contact_atoms": 121, "contact_atoms_over_3.6_angstrom_from_the_semiconductors": 57, "structure_from_the_learned_potential": {"lattice_angstrom": [[4.156, 8.311, 0.0], [-8.311, 4.156, 0.0], [-0.097, -2.954, 40.29]], "species": ["O", "O", "O", "O", "O", "O", "O", "O", "O", "O", "O", "O", "Ir", "Ir", "Ir", "Ir", "Ir", "Ir", "O", "O", "O", "Al", "Al", "Al", "O", "Al", "O", "O", "O", "O", "O", "O", "O", "O", "Al", "Al", "In", "O", "As", "As", "In", "As", "As", "In", "In", "As", "In", "As", "As", "As", "As", "As", "Al", "Al", "Al", "Al", "Al", "As", "As", "As", "As", "As", "In", "In", "In", "In", "In", "As", "As", "As", "As", "As", "Al", "Al", "Al", "Al", "Al", "As", "As", "As", "As", "As", "In", "In", "In", "In", "In", "As", "As", "As", "As", "As", "Al", "Al", "Al", "Al", "Al", "As", "As", "As", "As", "As", "In", "In", "In", "In", "In", "As", "As", "As", "As", "As", "Al", "Al", "Al", "Al", "Al", "O", "O", "O", "O", "O", "O", "O", "O", "O", "Al", "O", "O", "O", "Al", "Ir", "Ir", "Ir", "Ir", "Ir", "Ir", "O", "O", "O", "O", "O", "O", "O", "O", "O", "O", "O", "O", "Ir", "Ir", "Ir", "Ir", "Ir", "Ir", "O", "O", "O", "O", "O", "O", "O", "O", "O", "O", "O", "O", "Ir", "Ir", "Ir", "Ir", "Ir", "Ir", "O", "O", "O", "O", "O", "O", "O", "O", "O", "O", "O", "O", "Ir", "Ir", "Ir", "Ir", "Ir", "Ir", "O", "O", "O", "O", "O", "O", "O", "O", "O", "O", "O", "O", "Ir", "Ir", "Ir", "Ir", "Ir", "Ir"], "cartesian_positions_angstrom": [[-1.692, 3.385, -17.273], [-4.467, 4.789, -17.287], [-2.379, 8.96, -17.284], [-7.238, 6.187, -17.24], [-5.153, 10.351, -17.306], [0.401, 7.57, -17.287], [-1.339, 0.659, -16.729], [-4.107, 2.019, -16.765], [-6.794, 3.57, -16.574], [-1.954, 6.325, -16.533], [0.843, 5.022, -16.466], [-4.744, 7.734, -16.509], [1.01, 8.84, -15.918], [-1.728, 10.165, -15.884], [-4.543, 11.577, -15.897], [-1.091, 4.56, -15.83], [-3.876, 5.97, -15.844], [-6.67, 7.39, -15.77], [-0.785, 8.637, -14.977], [-3.542, 10.056, -14.955], [-2.92, 4.4, -15.012], [1.265, 5.862, -14.851], [-1.565, 7.107, -14.876], [-4.317, 8.522, -14.877], [-5.673, 5.867, -14.896], [-6.404, 4.316, -14.896], [-0.159, 3.075, -14.824], [2.047, 7.446, -14.647], [-5.297, 3.11, -14.259], [-0.413, 5.891, -14.278], [-5.963, 8.749, -14.239], [-3.217, 7.278, -14.294], [-8.033, 4.381, -14.301], [-2.638, 1.668, -14.298], [-3.551, 3.139, -13.985], [-1.299, 0.681, -13.706], [-0.384, 3.448, -12.706], [3.257, 9.692, -12.163], [-2.941, 3.853, -11.697], [-4.896, 10.535, -10.866], [-5.478, 3.857, -10.928], [1.118, 7.261, -10.718], [-6.191, 6.228, -9.898], [-2.219, 1.575, -10.411], [-2.316, 6.756, -10.982], [-1.851, 9.856, -9.778], [1.792, 4.385, -11.251], [-0.252, 6.365, -8.809], [-3.971, 10.356, -8.584], [-0.059, 2.059, -8.693], [-4.086, 6.236, -8.647], [0.09, 10.37, -8.378], [-4.144, 4.226, -7.185], [-4.191, 8.239, -7.221], [0.032, 0.052, -7.248], [0.047, 4.248, -7.41], [-0.016, 8.231, -7.194], [-6.233, 4.163, -5.894], [-6.272, 8.322, -5.939], [2.104, 8.287, -5.922], [-2.006, 4.177, -5.962], [-2.11, 8.302, -5.892], [-2.078, 10.389, -4.298], [-6.233, 6.233, -4.298], [2.078, 6.233, -4.298], [-2.078, 2.078, -4.298], [-2.078, 6.233, -4.298], [-4.156, 2.078, -2.695], [-4.156, 6.233, -2.695], [-4.156, 10.389, -2.695], [0.0, 2.078, -2.695], [0.0, 6.233, -2.695], [-4.156, 4.156, -1.348], [-4.156, 8.311, -1.348], [0.0, 0.0, -1.348], [0.0, 4.156, -1.348], [0.0, 8.311, -1.348], [-6.233, 4.156, 0.0], [-6.233, 8.311, 0.0], [2.078, 8.311, 0.0], [-2.078, 4.156, 0.0], [-2.078, 8.311, 0.0], [-2.078, 10.389, 1.603], [-6.233, 6.233, 1.603], [2.078, 6.233, 1.603], [-2.078, 2.078, 1.603], [-2.078, 6.233, 1.603], [-4.156, 2.078, 3.206], [-4.156, 6.233, 3.206], [-4.156, 10.389, 3.206], [0.0, 2.078, 3.206], [0.0, 6.233, 3.206], [-4.156, 4.156, 4.554], [-4.156, 8.311, 4.554], [0.0, 0.0, 4.554], [0.0, 4.156, 4.554], [0.0, 8.311, 4.554], [-6.272, 4.145, 5.917], [-6.245, 8.195, 5.921], [2.084, 8.301, 5.864], [-2.049, 4.13, 5.801], [-2.08, 8.311, 5.951], [1.969, 6.176, 7.436], [-2.021, 2.072, 7.458], [-1.838, 6.134, 7.486], [-2.181, 10.414, 7.609], [-6.359, 6.129, 7.694], [-3.98, 5.271, 8.893], [-4.117, 2.817, 8.929], [-4.338, 9.777, 9.007], [0.113, 6.983, 9.046], [-0.14, 2.676, 9.134], [3.363, 6.89, 10.896], [-2.819, 5.667, 11.014], [0.59, 5.714, 11.111], [-1.002, 1.762, 11.201], [-4.192, 2.472, 11.404], [-1.118, 5.554, 11.599], [1.766, 4.407, 11.634], [-0.164, 0.164, 11.632], [-2.689, 1.537, 11.636], [-3.677, 7.077, 11.656], [-5.837, 3.086, 11.721], [1.69, 7.038, 11.819], [-0.908, 9.03, 11.936], [-3.356, 4.241, 12.1], [-4.843, 8.298, 12.089], [-4.098, 9.918, 12.194], [-6.103, 5.835, 12.275], [-0.561, 2.919, 12.415], [-6.829, 4.299, 12.421], [0.663, 8.652, 13.134], [-2.154, 10.01, 13.163], [1.212, 3.157, 13.248], [-4.287, 5.834, 13.233], [-1.568, 4.427, 13.27], [3.266, 7.261, 13.35], [-5.131, 7.6, 13.841], [-0.325, 10.187, 13.958], [-3.15, 11.688, 13.991], [0.228, 4.654, 14.09], [-2.499, 5.97, 14.083], [2.332, 8.732, 14.196], [-0.075, 7.383, 14.496], [0.646, 1.838, 14.612], [-2.799, 8.762, 14.552], [-4.939, 4.571, 14.596], [2.677, 5.963, 14.626], [-2.148, 3.209, 14.661], [-3.931, 3.091, 15.48], [-1.845, 7.272, 15.431], [-6.682, 4.534, 15.552], [-4.581, 8.692, 15.485], [-1.151, 1.724, 15.509], [0.894, 5.896, 15.464], [-5.723, 2.98, 16.34], [-3.626, 7.156, 16.322], [-0.167, 0.233, 16.377], [1.908, 4.39, 16.326], [-2.943, 1.615, 16.365], [-0.884, 5.775, 16.33], [-3.304, 4.376, 16.83], [-1.205, 8.545, 16.802], [-6.043, 5.792, 16.865], [-3.978, 9.925, 16.863], [-0.505, 3.014, 16.826], [1.554, 7.16, 16.821], [-4.261, 5.892, 17.699], [-2.19, 10.034, 17.705], [1.275, 3.13, 17.703], [3.341, 7.265, 17.714], [-1.505, 4.498, 17.692], [0.574, 8.649, 17.7], [-0.403, 10.146, 18.569], [-2.48, 5.992, 18.564], [-3.18, 11.533, 18.576], [-5.244, 7.391, 18.563], [2.357, 8.759, 18.581], [0.281, 4.621, 18.555], [-4.901, 4.615, 19.054], [-2.82, 8.767, 19.063], [0.633, 1.849, 19.061], [2.709, 5.991, 19.061], [-2.132, 3.221, 19.055], [-0.06, 7.381, 19.056], [-3.92, 3.111, 19.922], [-1.847, 7.263, 19.919], [-6.696, 4.502, 19.922], [-4.613, 8.652, 19.922], [-1.155, 1.724, 19.932], [0.92, 5.878, 19.917], [-5.711, 3.006, 20.764], [-3.638, 7.141, 20.76], [-0.167, 0.231, 20.803], [1.896, 4.362, 20.746], [-2.941, 1.613, 20.798], [-0.871, 5.756, 20.761], [-3.297, 4.362, 21.31], [-1.217, 8.537, 21.286], [-6.067, 5.747, 21.304], [-3.978, 9.916, 21.293], [-0.528, 2.977, 21.309], [1.562, 7.141, 21.282], [-4.258, 5.907, 22.127], [-2.172, 10.082, 22.122], [1.286, 3.136, 22.124], [3.354, 7.266, 22.163], [-1.486, 4.518, 22.13], [0.583, 8.649, 22.148]]}, "structure_relaxed_in_r2scan": {"lattice_angstrom": [[4.156, 8.311, 0.0], [-8.311, 4.156, 0.0], [-0.102, -2.921, 40.246]], "species": ["O", "O", "O", "O", "O", "O", "O", "O", "O", "O", "O", "O", "Ir", "Ir", "Ir", "Ir", "Ir", "Ir", "O", "O", "O", "Al", "Al", "Al", "O", "Al", "O", "O", "O", "O", "O", "O", "O", "O", "Al", "Al", "In", "O", "As", "As", "In", "As", "As", "In", "In", "As", "In", "As", "As", "As", "As", "As", "Al", "Al", "Al", "Al", "Al", "As", "As", "As", "As", "As", "In", "In", "In", "In", "In", "As", "As", "As", "As", "As", "Al", "Al", "Al", "Al", "Al", "As", "As", "As", "As", "As", "In", "In", "In", "In", "In", "As", "As", "As", "As", "As", "Al", "Al", "Al", "Al", "Al", "As", "As", "As", "As", "As", "In", "In", "In", "In", "In", "As", "As", "As", "As", "As", "Al", "Al", "Al", "Al", "Al", "O", "O", "O", "O", "O", "O", "O", "O", "O", "Al", "O", "O", "O", "Al", "Ir", "Ir", "Ir", "Ir", "Ir", "Ir", "O", "O", "O", "O", "O", "O", "O", "O", "O", "O", "O", "O", "Ir", "Ir", "Ir", "Ir", "Ir", "Ir", "O", "O", "O", "O", "O", "O", "O", "O", "O", "O", "O", "O", "Ir", "Ir", "Ir", "Ir", "Ir", "Ir", "O", "O", "O", "O", "O", "O", "O", "O", "O", "O", "O", "O", "Ir", "Ir", "Ir", "Ir", "Ir", "Ir", "O", "O", "O", "O", "O", "O", "O", "O", "O", "O", "O", "O", "Ir", "Ir", "Ir", "Ir", "Ir", "Ir"], "cartesian_positions_angstrom": [[-1.678, 3.376, -17.225], [-4.449, 4.777, -17.253], [-2.363, 8.956, -17.264], [-7.222, 6.181, -17.194], [-5.134, 10.351, -17.285], [0.42, 7.574, -17.276], [-1.32, 0.657, -16.701], [-4.102, 1.985, -16.764], [-6.786, 3.564, -16.536], [-1.935, 6.327, -16.484], [0.86, 5.027, -16.397], [-4.723, 7.742, -16.455], [1.028, 8.832, -15.89], [-1.713, 10.16, -15.862], [-4.526, 11.579, -15.869], [-1.078, 4.559, -15.776], [-3.858, 5.967, -15.815], [-6.649, 7.39, -15.72], [-0.762, 8.636, -14.963], [-3.52, 10.072, -14.924], [-2.93, 4.359, -15.046], [1.277, 5.865, -14.799], [-1.549, 7.113, -14.842], [-4.295, 8.538, -14.843], [-5.651, 5.852, -14.879], [-6.39, 4.312, -14.865], [-0.147, 3.056, -14.786], [2.067, 7.446, -14.627], [-5.267, 3.101, -14.278], [-0.401, 5.903, -14.256], [-5.942, 8.755, -14.222], [-3.202, 7.285, -14.289], [-8.025, 4.396, -14.299], [-2.614, 1.656, -14.274], [-3.524, 3.131, -13.969], [-1.277, 0.684, -13.667], [-0.401, 3.454, -12.657], [3.278, 9.669, -12.128], [-2.933, 3.865, -11.685], [-4.936, 10.495, -10.868], [-5.666, 3.771, -11.192], [1.132, 7.289, -10.702], [-6.21, 6.119, -9.848], [-2.21, 1.6, -10.383], [-2.369, 6.751, -10.903], [-1.836, 9.822, -9.776], [1.869, 4.24, -11.25], [-0.27, 6.359, -8.835], [-3.945, 10.359, -8.612], [-0.082, 2.084, -8.665], [-4.097, 6.207, -8.615], [0.089, 10.363, -8.376], [-4.153, 4.204, -7.177], [-4.196, 8.236, -7.232], [0.021, 0.054, -7.252], [0.031, 4.258, -7.399], [-0.03, 8.226, -7.203], [-6.246, 4.158, -5.893], [-6.277, 8.329, -5.942], [2.094, 8.287, -5.927], [-2.014, 4.178, -5.954], [-2.118, 8.301, -5.894], [-2.078, 10.389, -4.298], [-6.233, 6.233, -4.298], [2.078, 6.233, -4.298], [-2.078, 2.078, -4.298], [-2.078, 6.233, -4.298], [-4.156, 2.078, -2.695], [-4.156, 6.233, -2.695], [-4.156, 10.389, -2.695], [0.0, 2.078, -2.695], [0.0, 6.233, -2.695], [-4.156, 4.156, -1.348], [-4.156, 8.311, -1.348], [0.0, 0.0, -1.348], [0.0, 4.156, -1.348], [0.0, 8.311, -1.348], [-6.233, 4.156, 0.0], [-6.233, 8.311, 0.0], [2.078, 8.311, 0.0], [-2.078, 4.156, 0.0], [-2.078, 8.311, 0.0], [-2.078, 10.389, 1.603], [-6.233, 6.233, 1.603], [2.078, 6.233, 1.603], [-2.078, 2.078, 1.603], [-2.078, 6.233, 1.603], [-4.156, 2.078, 3.206], [-4.156, 6.233, 3.206], [-4.156, 10.389, 3.206], [0.0, 2.078, 3.206], [0.0, 6.233, 3.206], [-4.156, 4.156, 4.554], [-4.156, 8.311, 4.554], [0.0, 0.0, 4.554], [0.0, 4.156, 4.554], [0.0, 8.311, 4.554], [-6.28, 4.198, 5.905], [-6.25, 8.208, 5.938], [2.091, 8.287, 5.866], [-2.046, 4.139, 5.807], [-2.087, 8.271, 5.94], [1.979, 6.193, 7.47], [-1.964, 2.07, 7.435], [-1.903, 6.111, 7.535], [-2.243, 10.419, 7.492], [-6.344, 6.157, 7.726], [-4.021, 5.232, 8.982], [-4.156, 2.752, 8.777], [-4.304, 9.744, 9.001], [0.075, 6.978, 9.06], [-0.146, 2.669, 9.181], [3.402, 6.925, 10.844], [-2.754, 5.707, 11.063], [0.641, 5.72, 11.125], [-1.051, 1.775, 11.262], [-4.414, 1.936, 11.049], [-1.046, 5.564, 11.661], [1.787, 4.399, 11.692], [-0.113, 0.172, 11.655], [-2.775, 1.536, 11.609], [-3.649, 7.106, 11.724], [-5.708, 2.994, 11.688], [1.762, 7.039, 11.776], [-0.982, 8.817, 11.984], [-3.261, 4.43, 12.282], [-4.807, 8.352, 12.124], [-4.069, 9.976, 12.2], [-6.064, 5.814, 12.36], [-0.596, 2.897, 12.514], [-6.716, 4.237, 12.344], [0.681, 8.674, 13.18], [-2.125, 10.01, 13.183], [1.223, 3.161, 13.284], [-4.247, 5.899, 13.299], [-1.525, 4.483, 13.332], [3.312, 7.314, 13.342], [-5.144, 7.677, 13.864], [-0.342, 10.144, 14.054], [-3.084, 11.738, 13.964], [0.283, 4.657, 14.148], [-2.456, 6.034, 14.123], [2.377, 8.798, 14.19], [-0.05, 7.397, 14.55], [0.67, 1.889, 14.684], [-2.79, 8.79, 14.594], [-4.892, 4.62, 14.65], [2.718, 6.037, 14.667], [-2.129, 3.239, 14.694], [-3.916, 3.105, 15.498], [-1.827, 7.304, 15.463], [-6.653, 4.562, 15.556], [-4.57, 8.734, 15.51], [-1.132, 1.753, 15.533], [0.928, 5.919, 15.489], [-5.704, 3.015, 16.355], [-3.612, 7.2, 16.339], [-0.137, 0.266, 16.388], [1.94, 4.434, 16.363], [-2.923, 1.637, 16.381], [-0.853, 5.814, 16.353], [-3.283, 4.408, 16.846], [-1.189, 8.576, 16.83], [-6.026, 5.826, 16.887], [-3.953, 9.968, 16.885], [-0.492, 3.038, 16.858], [1.575, 7.192, 16.843], [-4.244, 5.926, 17.71], [-2.17, 10.072, 17.72], [1.292, 3.158, 17.723], [3.364, 7.302, 17.726], [-1.487, 4.525, 17.707], [0.591, 8.675, 17.717], [-0.389, 10.17, 18.586], [-2.464, 6.019, 18.567], [-3.161, 11.564, 18.596], [-5.228, 7.417, 18.578], [2.373, 8.781, 18.596], [0.293, 4.641, 18.57], [-4.887, 4.643, 19.062], [-2.808, 8.796, 19.066], [0.642, 1.869, 19.073], [2.724, 6.021, 19.066], [-2.124, 3.24, 19.063], [-0.048, 7.401, 19.06], [-3.902, 3.146, 19.932], [-1.83, 7.297, 19.918], [-6.677, 4.539, 19.938], [-4.596, 8.688, 19.926], [-1.141, 1.754, 19.944], [0.937, 5.91, 19.919], [-5.687, 3.05, 20.778], [-3.618, 7.18, 20.76], [-0.15, 0.269, 20.823], [1.909, 4.389, 20.739], [-2.924, 1.651, 20.812], [-0.857, 5.784, 20.748], [-3.284, 4.395, 21.312], [-1.199, 8.576, 21.273], [-6.051, 5.781, 21.314], [-3.961, 9.96, 21.294], [-0.517, 3.006, 21.317], [1.584, 7.178, 21.278], [-4.25, 5.929, 22.127], [-2.164, 10.104, 22.119], [1.29, 3.153, 22.129], [3.364, 7.289, 22.166], [-1.479, 4.539, 22.129], [0.592, 8.668, 22.143]]}}], "notes_on_the_results": {"notes": ["at hole barriers under 0.09 eV the Fermi level is inside r²SCAN's own valence band, whose holes may hold the barrier up", "in its cell the two crystals have mixed, so the interface isn't abrupt: the barrier there is that of the mixed layer found, and not of the contact's own crystal and face, and the interface energy includes the heat of that reaction, as far as this thin cell and short search let it go", "the search could add or remove atoms at the chemical potentials given, as if from a reservoir, and the interface energy includes what that gained; had the two crystals been their only source, with pure elements left over or the alloy's proportions shifted, the same cells would give −2.62 J/m², or less if those elements reacted in turn", "along (001) this ordered alloy is a stack of pure planes, and the search tried only three of each face's four endings, so which parent compound's layer meets the contact, and a surplus of up to a plane, may come from that limit or from only a slight preference"]}, "run_times": ["structure search with the learned potential PET-MAD, 4 runs (193 to 218 atoms): 624 to 1,357 s each on 16 vCPUs (AMD EPYC, Intel Xeon).", "r²SCAN relaxation in our DFT code (209 atoms): 511 s on 16 vCPUs (AMD EPYC).", "r²SCAN single point in our DFT code (209 atoms): 543 s on 60 vCPUs (AMD EPYC)."]}